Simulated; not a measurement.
{"formula": "YTa3O9", "space_group": "P1", "property": "spin–orbit splittings at the band edges", "method": {"name": "r²SCAN with spin–orbit coupling", "program": "dft", "known_error": "In our tests on 11 semiconductors with no atom heavier than tellurium, r²SCAN's split-off energies were typically 5% under the measured ones (in Carrier and Wei, arXiv:cond-mat/0403409), while its gaps are usually too narrow, and its spin splittings have had only one test against measurement (Sakano et al., arXiv:1205.3005)."}, "notes": ["The bands, and so the gap, were made self-consistent with spin–orbit coupling, with no atom moved.", "Coordinates of k are in the reciprocal axes of the conventional cell.", "The remaining notes are on the crystal's structure and ground state.", "In a wide-gap oxide of Ti, V, Nb, Ta, Mo or W, the gap in r²SCAN is typically 0 to 15% below the measured edge of absorption, by our tests."], "caution": "The crystal's structure or ground state is in some doubt; see the notes after the results.", "structure": {"cell": {"a": 5.415, "b": 8.756, "c": 8.772, "alpha": 66.19, "beta": 72.02, "gamma": 71.57}, "sites": [["Y", "1a", 0, 0, 0], ["Y", "1a", 0.3421, 0.3256, 1.0008], ["Ta", "1a", 0.1089, 0.5557, 0.2487], ["Ta", "1a", 0.2785, 0.724, 0.7469], ["Ta", "1a", 0.4322, 0.8736, 0.2598], ["Ta", "1a", 0.5997, 0.0456, 0.7484], ["Ta", "1a", 0.7727, 0.2153, 0.2638], ["Ta", "1a", 0.9429, 0.3948, 0.7307], ["O", "1a", 0.1332, 0.5353, 0.7431], ["O", "1a", 0.0673, 0.0091, 0.2598], ["O", "1a", 0.1786, 0.6123, 0.9994], ["O", "1a", 0.238, 0.189, 0.739], ["O", "1a", 0.3239, 0.6844, 0.2572], ["O", "1a", 0.3759, 0.8032, 0.5004], ["O", "1a", 0.4893, 0.8535, 0.7583], ["O", "1a", 0.4542, 0.3811, 0.2174], ["O", "1a", 0.4352, 0.9721, 1.0018], ["O", "1a", 0.5906, 0.522, 0.7896], ["O", "1a", 0.5868, 0.0818, 0.1895], ["O", "1a", 0.6915, 0.1351, 0.5046], ["O", "1a", 0.7127, 0.206, 0.8135], ["O", "1a", 0.8184, 0.7601, 0.2082], ["O", "1a", 0.9471, 0.2728, 0.9987], ["O", "1a", 0.9603, 0.9005, 0.7839], ["O", "1a", 0.9826, 0.361, 0.2417], ["O", "1a", 0.9738, 0.469, 0.4933]], "relaxed_in": "r²SCAN", "starting_structure": "a calculated one from the Materials Project"}, "values": {"r²SCAN_gap_without_the_coupling_eV": 3.49, "r²SCAN_gap_with_the_coupling_eV": 3.42, "valence_top_at": "near k = (0.42, 0.38, −0.12)", "conduction_bottom_at": "near k = (0, 0.02, −0.02)", "valence_spin_splitting_meV": 2, "conduction_spin_splitting_meV": 7, "conduction_spin_splitting_coefficient_α_eV_Å": 0.15}, "ground_state": {"method": "r²SCAN", "program": "dft", "energy_above_hull_meV_per_atom": 46, "magnetic_order": "none"}, "notes_on_the_results": {"notes": ["Without the coupling, neither edge is a threefold level that lies clear of the other bands, so no split-off energy is given.", "Spins at the valence edge: the band's two branches lie 1.8 meV apart. The edge lies 0.123 Å⁻¹ from the zone-boundary point k = (0.5, 0.5, 0), where time reversal makes them meet, and 1.9 meV higher than the band there. That is more than the splitting, so the edge has been moved by something else, and no linear coefficient describes it.", "Spins at the conduction edge: the band's two branches lie 7.4 meV apart. The edge lies 0.027 Å⁻¹ from Γ, where time reversal makes them meet, and 1.1 meV lower than the band there. Near Γ they part by 2αk, with a linear coefficient α of 0.15 eV Å roughly along [2 3 −2], 0.07 roughly along [3 −1 2], and next to nothing at right angles to both. The spins mix Rashba's pattern with a radial one. Their component along any one axis makes up at most 79% of their squared length, with each direction of k weighted by its splitting squared. Rashba's pattern makes up 48% of the spins' squared length, with the same weights.", "The remaining notes are on the crystal's structure and ground state.", "The crystal's relaxation moved far from the starting structure.", "Another structure of this formula, one from the Materials Project in space group P2_1/m, lies 45 meV per atom below the crystal."]}, "run_times": {"this_property": ["r²SCAN+SOC single point with band energies (26 atoms, 36 k-points, with a search for the band edges over many further k-points): 2.1 min on 16 vCPUs (AMD EPYC)."]}}